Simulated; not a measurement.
{"series": "The residual resistivity of Mo (bcc) with S on sites of Mo", "what_changes": "their number", "about": "These values are gathered from the members' own records, and the series may have further members that aren't given here. A pair of members is compared in the methods that have both. The methods disagree on it if two put it in opposite orders, each by more than any stated margin, and it's otherwise too close to tell if one is within that margin. Signs are counted likewise. A percentage is null where the mean size is within the margin. Agreement between methods doesn't show that they're right.", "quantities": [{"quantity": "the residual resistivity, in µΩ·cm", "methods_and_checks": ["The Kubo–Greenwood formula on plane-wave DFT in VASP, with our own extrapolation from an added scattering rate η to none, in three random supercells of about 200 sites, with their atoms at rest after relaxations by a learned potential and then PBEsol. The cells' scatter leaves a value unsure by several per cent or more, in all the methods alike, so close members' order is unsure. We didn't calculate whether a crystal would hold so much disorder. We compared about 680 of our results with about 3 defects for each 100 sites, in PBEsol, with the dilute limit by another method and program, which they needn't match exactly. In hosts with ample carriers, about 530 defects with no spin gave a median of 0.99 times that limit, with four fifths between 0.78 and 1.22 times, and all between 0.3 and 2.5. Another 70 weak scatterers, whose limit is under 5 µΩ·cm, gave 0.8 to 2.3 times, and 34 that were run with spin 0.2 to 1.9. In semimetals and other hosts with few carriers, 46 gave 0.1 to 3.3 times. That leaves out the cases that we call unresolved and ten whose guests lay in another place, and no larger amount was compared. The functionals share these errors, so their spread is no bound on them. This method narrowly passed its lab check on crystals. r²SCAN (or PBEsol, for three with moments) was off by a factor of 1.32 on average, where our limit for passing is 1.35, against the measured residual resistivities of 21 crystals with 2 to 26% of vacancies or solutes. It gave 0.6 to 1.3 times the measured value, but 3.5 times for one nitride whose perfect crystal is unstable. It put in the right order all ten pairs that differ only in amount, and whose measured values differ by over 20%. None had interstitials or exchanged atoms, and none was of NiAl, TiN, Ru, Mo, Rh or Ir."], "members": [{"member": "3.0 for each 100 of all its sites", "r²SCAN": 28.6, "PBEsol": 27.0, "LDA": 26.6}, {"member": "6.0 for each 100 of all its sites", "r²SCAN": 51.5, "PBEsol": 49.8, "LDA": 49.1}, {"member": "12.0 for each 100 of all its sites", "r²SCAN": 86.0, "PBEsol": 82.8, "LDA": 81.9}], "agreement": {"margin": 2.0, "all methods": {"on_each_member's_sign": {"agree": 3, "disagree": 0}, "on_each_pair's_order": {"agree": 3, "disagree": 0}}, "PBEsol against r²SCAN": {"on_each_member's_sign": {"agree": 3, "disagree": 0}, "on_each_pair's_order": {"agree": 3, "disagree": 0}, "mean_difference": -2.17, "mean_absolute_difference_as_percent_of_the_mean_size": 3.9, "mean_absolute_difference_in_changes_between_members_as_percent_of_their_mean_size": 2.8}, "LDA against r²SCAN": {"on_each_member's_sign": {"agree": 3, "disagree": 0}, "on_each_pair's_order": {"agree": 3, "disagree": 0}, "mean_difference": -2.83, "mean_absolute_difference_as_percent_of_the_mean_size": 5.1, "mean_absolute_difference_in_changes_between_members_as_percent_of_their_mean_size": 3.7}}}]}